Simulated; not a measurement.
{"material": "A free film of monoclinic (P2₁/c) ZrO2 with (110) faces, 8 layers of cations thick, at +3% biaxial strain, bare", "series": ["A free film of monoclinic (P2₁/c) ZrO2 with (110) faces, 8 layers of cations thick, bare. What changes is the strain.", "A free film of a compound in the phase monoclinic (P2₁/c) with (110) faces, 8 layers of cations thick, at +3% biaxial strain, bare. What changes is the compound.", "A free film of ZrO2 with faces that come from the fluorite cube's {110}, 8 layers of cations thick, at +3% biaxial strain, bare. What changes is the phase and its face."], "method": "Plane-wave PAW DFT in VASP 6.6.1, with static nuclei and a 600 eV cutoff, on a neutral periodic film of Zr16O32 with 14 Å of vacuum and a dipole correction. It was cut from the crystal's r²SCAN+rVV10 structure (indexed on a cell of 5.130, 5.234 and 5.291 Å at 90.0°, 99.1° and 90.0°), with a face of 5.450 × 7.548 Å at 96.4°. Energies are on a 2×1 k-mesh that is shifted off Γ. Levels are on a 2×2 one with Γ, which can miss a band's edge, and so are HSE06's energies, as differences from r²SCAN+rVV10's. One-shot HSE06 is HSE06's energy and levels on r²SCAN+rVV10's orbitals, without self-consistency. There is no vibrational energy, substrate or electrode. The learned potential PET-MAD, with an electrostatic term of ours, relaxed 247 arrangements of a face on 1 cut between the layers of cations, with the inside held, and then 10 whole films. It also relaxed 1 start made from the forms that like films take at another thickness or strain, in a smaller cell or in a like compound. With steps from PET-MAD, r²SCAN+rVV10 relaxed 1 structure. No larger cell was searched, and no other phase unless this film or a like one fell into it. Every atom was free, with no symmetry. The other functionals' values are single points on that structure and on its crystal's. By our own marks, a film keeps its phase if at most a twentieth of its middle layers' bonds break, as few are new, and as vectors they lie within 0.42 Å of the crystal's on average. A bond that moves by over 1.2 Å counts as broken.", "known_errors": ["r²SCAN+rVV10's bare surface energies, as means over Wulff shapes, against 17 measured on oxides, nearly all by calorimetry on powders: 28% off on average (our mark is 25%), and 7 are too large in size; the changes between them are 79% off (mark 50%), and 37 of 49 go the right way. This missed our marks. The measurements disagree too: monoclinic ZrO2 has 3.45 J/m² by its heat of solution (Radha et al., 2009), and 1.93 by that of adsorbing water (Drazin and Castro, 2015).", "r²SCAN+rVV10's shifts of the outer atoms, against 18 from diffraction on TiO2, Al2O3, MgO and ZnO: 64% off on average (our mark is 40%), and 12 are too large in size; 16 of 18 have the right sign. This missed our marks.", "The crystals' ionisation energies in HSE06, one-shot or self-consistent, against 9 from photoemission on oxides and GaN: 7% off on average (our mark is 10%), and 3 are too large in size; the changes between them are 71% off (mark 50%), and 24 of 27 go the right way. This missed our marks.", "A search with twice the effort, from another seed, found a lower form, by over 0.02 J/m², in 0 of 40 bare films that keep their phase. The largest gain was 0.00 J/m², or 0% of their mean surface energy.", "The records give the forms so found, but a film with no such start may have missed as much.", "In PBEsol, Quantum ESPRESSO's energies for each area differ from VASP's by 1.1% on average, in 82 of our bare films.", "On average over the 319 of our bare ZrO2 films that had both, one-shot HSE06 differs from self-consistent HSE06 by 0.2% in the energy for each area, +0.05 eV (+0.6%) in the ionisation energy and +0.12 eV (+2.4%) in the gap."], "thickness_at_the_crystal's_density_nm": 1.43, "r²SCAN+rVV10_phase": "Of the 78 bonds that its middle has as cut, it has broken 0, and it has made 0 new. As vectors they lie 0.09 Å from the crystal's. The coordination there is 6.5. So it keeps its phase.", "energies": {"about": "The film's energy over that of its crystal under the same strain, for the area of its two faces, so it's their mean.", "surface_energy_J_per_m2": {"r²SCAN+rVV10": 1.604, "r²SCAN": 1.4, "PBEsol": 1.288, "LDA": 1.473, "one-shot HSE06": 1.293, "HSE06": 1.292, "spread_as_percent_of_the_main_value": 20}, "the_compound's_usual_phase": "monoclinic (P2₁/c)", "the_film's_energy_over_that_phase's_crystal_meV_per_cation": {"r²SCAN+rVV10": 573.5, "r²SCAN": 495.3, "PBEsol": 479.5, "LDA": 573.0, "one-shot HSE06": 473.9, "HSE06": 472.9}, "its_own_crystal's_part_of_that_meV_per_cation": {"r²SCAN+rVV10": 61.8, "r²SCAN": 48.9, "PBEsol": 68.6, "LDA": 103.1, "one-shot HSE06": 61.3, "HSE06": 60.8}}, "r²SCAN+rVV10_stress": {"about": "The film's stress beyond its crystal's, as the mean of its two faces. It's positive where a face would shrink, and x is along the cell's first axis.", "surface_stress_N_per_m": {"xx": -1.1, "yy": 1.0, "xy": 0.19}, "the_crystal's_own_GPa": {"xx": 7.76, "yy": 10.73, "xy": -0.25}}, "levels_eV": {"the_top's_vacuum_over_the_bottom's": {"r²SCAN+rVV10": 0.0, "r²SCAN": 0.0, "PBEsol": 0.0, "LDA": 0.0, "HSE06": 0.0}, "about_the_edges": "Against the vacuum beside each face. The film's own edges are its last filled and first empty levels, wherever in the film they lie. The crystal's edges are those of the bulk, placed by the mean potential at the middle layers' cations, so they leave out surface states and confinement.", "the_film's_own_edges": {"r²SCAN+rVV10": {"top": {"ionisation_energy": 6.19, "electron_affinity": 1.97}, "bottom": {"ionisation_energy": 6.19, "electron_affinity": 1.97}, "gap": 4.22}, "one-shot HSE06": {"top": {"ionisation_energy": 6.93, "electron_affinity": 1.58}, "bottom": {"ionisation_energy": 6.93, "electron_affinity": 1.58}, "gap": 5.35}, "HSE06": {"top": {"ionisation_energy": 6.85, "electron_affinity": 1.65}, "bottom": {"ionisation_energy": 6.85, "electron_affinity": 1.65}, "gap": 5.2}}, "the_crystal's_edges": {"r²SCAN+rVV10": {"top": {"ionisation_energy": 6.09, "electron_affinity": 1.91}, "bottom": {"ionisation_energy": 6.09, "electron_affinity": 1.91}, "gap": 4.19}, "one-shot HSE06": {"top": {"ionisation_energy": 6.82, "electron_affinity": 1.45}, "bottom": {"ionisation_energy": 6.82, "electron_affinity": 1.45}, "gap": 5.36}, "HSE06": {"top": {"ionisation_energy": 6.73, "electron_affinity": 1.46}, "bottom": {"ionisation_energy": 6.73, "electron_affinity": 1.46}, "gap": 5.27}}}, "r²SCAN+rVV10_structure": {"about": "Coordinations are Hoppe's effective ones, with their weighted bond lengths. An anion's charge is Bader's, with its hydrogens'. A face's anions are those down to 1.2 Å under its outer layer of cations.", "space_group_within_0.05_A": "P-1", "its_cut_leaves_two_like_faces": true, "the_crystal": {"coordination": 6.5, "bond_A": 2.156, "bader_charge_e": 2.68, "anions": ["4 O on 3 cations at 2.11 Å, -1.31 e", "4 O on 4 cations at 2.24 Å, -1.37 e"]}, "layers_of_cations_from_the_top": {"coordination": [5.2, 6.2, 6.4, 6.5, 6.5, 6.4, 6.2, 5.2], "bond_A": [2.093, 2.149, 2.144, 2.155, 2.155, 2.144, 2.149, 2.093], "bader_charge_e": [2.6, 2.65, 2.67, 2.67, 2.67, 2.67, 2.65, 2.6]}, "spacings_between_them_A": [1.171, 2.3, 1.351, 2.199, 1.351, 2.301, 1.17], "their_changes_from_the_crystal's_percent": [-19.2, 8.5, -6.7, 3.8, -6.8, 8.6, -19.2], "each_face's_anions_and_any_foreign_ones_inside": {"top": ["1 O on 2 cations at 1.99 Å, -1.25 e", "4 O on 3 cations at 2.14 Å, -1.32 e"], "bottom": ["1 O on 2 cations at 2.00 Å, -1.25 e", "4 O on 3 cations at 2.14 Å, -1.32 e"]}, "cell_A": [[5.45, 0.0, 0.0], [-0.839, 7.501, 0.0], [0.0, 0.0, 26.7]], "fractional_positions": {"O": "0.3202 0.5666 0.7380; 0.8580 0.5746 0.7355; 0.4380 0.9723 0.7338; 0.9693 0.0618 0.7264; 0.7246 0.3026 0.6829; 0.2453 0.3539 0.6652; 0.8477 0.7934 0.6630; 0.3447 0.7744 0.6574; 0.4470 0.0790 0.6087; 0.9546 0.0861 0.6040; 0.5584 0.4981 0.6022; 0.0730 0.5639 0.5839; 0.8102 0.8101 0.5502; 0.3281 0.8809 0.5321; 0.9390 0.2923 0.5278; 0.4452 0.2941 0.5257; 0.5310 0.5936 0.4743; 0.0372 0.5954 0.4722; 0.6482 0.0068 0.4679; 0.1661 0.0777 0.4499; 0.9034 0.3239 0.4161; 0.4180 0.3897 0.3978; 0.0216 0.8017 0.3961; 0.5293 0.8088 0.3913; 0.6319 0.1134 0.3426; 0.1289 0.0944 0.3370; 0.7309 0.5341 0.3348; 0.2518 0.5853 0.3170; 0.0072 0.8262 0.2736; 0.5386 0.9155 0.2662; 0.1183 0.3133 0.2645; 0.6562 0.3213 0.2620", "Zr": "0.0371 0.3440 0.7238; 0.1299 0.8018 0.7197; 0.5740 0.5523 0.6802; 0.6526 0.0221 0.6756; 0.1300 0.8458 0.5951; 0.2173 0.3178 0.5885; 0.6733 0.0575 0.5443; 0.7539 0.5316 0.5380; 0.2225 0.3562 0.4620; 0.3029 0.8302 0.4557; 0.7588 0.5699 0.4115; 0.8464 0.0420 0.4050; 0.3242 0.8658 0.3244; 0.4024 0.3356 0.3198; 0.8469 0.0860 0.2803; 0.9391 0.5440 0.2762"}}, "run_times": ["a crystal's r²SCAN+rVV10 relaxation in VASP, with steps from PET-MAD, 2 runs (12 atoms): 274 to 1,012 s each on 16 vCPUs (AMD EPYC).", "a search of the faces with the learned potential PET-MAD, 2 runs (48 atoms): 182 to 270 s each on 16 vCPUs (AMD EPYC, Intel Xeon).", "a film's r²SCAN+rVV10 relaxation in VASP, with steps from PET-MAD (48 atoms): 416 s on 16 vCPUs (Intel Xeon).", "relaxations with the learned potential PET-MAD (48 atoms): 27 s on 8 vCPUs (AMD EPYC).", "a film's single points in VASP, in r²SCAN+rVV10, r²SCAN, PBEsol and the LDA, with Bader's charges by critic2 (48 atoms): 828 s on 16 vCPUs (AMD EPYC).", "a film's one-shot HSE06 single point in VASP, after one in r²SCAN+rVV10 (48 atoms): 923 s on 16 vCPUs (Intel Xeon).", "a film's HSE06 single point in VASP, after one in r²SCAN+rVV10 (48 atoms): 3,323 s on 32 vCPUs (Intel Xeon).", "a crystal's single points in VASP, in r²SCAN+rVV10, r²SCAN, PBEsol and the LDA, with Bader's charges by critic2, 2 runs (12 atoms): 163 to 172 s each on 8 vCPUs (Intel Xeon).", "a crystal's one-shot HSE06 single point in VASP, after one in r²SCAN+rVV10, 3 runs (12 atoms): 160 to 197 s each on 8 vCPUs (AMD EPYC, Intel Xeon).", "a crystal's HSE06 single point in VASP, after one in r²SCAN+rVV10, 3 runs (12 atoms): 832 to 1,148 s each on 32 vCPUs (AMD EPYC, Intel Xeon).", "a crystal's single points in VASP, in r²SCAN+rVV10, r²SCAN, PBEsol and the LDA, with Bader's charges by critic2 (12 atoms): 179 s on 16 vCPUs (AMD EPYC)."]}